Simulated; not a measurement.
{"formula": "Ac2IrTe", "space_group": "R-3m", "property": "plasma frequency and Fermi velocity", "method": {"name": "r²SCAN+rVV10", "program": "The DFT code and BoltzTraP2 26.3.1", "known_error": "In our tests on 28 metals, its plasma frequencies missed the measured ones by 13% in the median and were mostly too high, most of all in the magnets Fe and FeSn, at 1.7 and 2.6 times the measured."}, "notes": ["BoltzTraP2 interpolated the bands from 438 irreducible k-points. The sums over the Fermi surface are at 300 K, without spin–orbit coupling. The plasma frequency is Drude's, unscreened. All electrons are taken to have one mean free path λ, which isn't calculated. Correlations that make electrons heavier are left out."], "structure": {"cell": {"a": 4.41, "c": 23.555}, "sites": [["Ac", "6c", 0, 0, 0.2639], ["Ir", "3a", 0, 0, 0], ["Te", "3b", 0, 0, 0.5]], "relaxed_in": "r²SCAN+rVV10", "starting_structure": "a calculated one from the Alexandria database"}, "values": {"plasma_frequency_eV": 3.75, "rms_fermi_velocity_1e5_m_per_s": 5.66, "resistivity_times_mean_free_path_1e-16_ohm_m2": 20.3, "lowest_plasma_frequency_eV": 3.69, "highest_plasma_frequency_eV": 3.87, "resistivity_times_mean_free_path_along_best_axis_1e-16_ohm_m2": 17.7, "resistivity_times_mean_free_path_along_worst_axis_1e-16_ohm_m2": 21.9}, "ground_state": {"method": "r²SCAN+rVV10", "program": "dft", "energy_above_hull_meV_per_atom": 0, "magnetic_order": "none"}, "notes_on_the_results": {"notes": ["The plasma frequency is 3.69 eV in the ab plane and 3.87 along c, with a root mean square of 3.75. On their own k-mesh, these sums have 0.56 states per eV and atom at the Fermi level.", "The resistivity times λ is 21.9 × 10⁻¹⁶ Ω m² in the ab plane and 17.7 along c, with a harmonic mean of 20.3."]}, "run_times": {"this_property": ["r²SCAN+rVV10 single point with band energies, 2 runs (4 atoms, 392 k-points): 10 s (bands at 66 k-points) and 13 s (bands at 169 k-points) on 4 vCPUs (AMD EPYC).", "r²SCAN+rVV10 single point with band energies, 3 runs (4 atoms, 392 k-points): from 6 s (bands at 320 k-points) to 8 s (bands at 438 k-points) on 16 vCPUs (AMD EPYC), summing to 20 s.", "BoltzTraP2, band interpolation and Boltzmann transport, 3 runs (4 atoms, 2 bands): from 3 s (66 irreducible k-points) to 5 s (438 irreducible k-points) on 4 vCPUs (AMD EPYC), summing to 11 s.", "Together these used 7.6 vCPU-minutes."]}}